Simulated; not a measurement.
{"formula": "AgZnNiF6", "space_group": "C2/c", "property": "surface energy and band edges", "of": {"face": "(1 0 -2)", "termination": "2 F, with F at 0.11 Å beneath it as cut"}, "method": {"name": "r²SCAN+U (U = 2.4 eV on Ni) on a slab, with HSE06 for the band edges that are marked so", "program": "dft"}, "notes": ["The cut breaks 6.3 Ag–F (2.13 to 2.50 Å), 3.1 Ni–F (2.01 Å) and 3.1 Zn–F (1.95 Å) bonds per nm², for the two new faces together.", "With a U, the d or f electrons at a face may have several states, and no other was sought.", "The slab is bare and stoichiometric. A learned potential (PET-OMat) chose its cut and starting positions, from which r²SCAN+U relaxed it, with its middle held.", "The remaining notes are on the crystal's structure and ground state.", "r²SCAN+U can choose the wrong magnetic order, or give one to a crystal that really has none."], "caution": "Some of these results are doubtful; see the notes after them.", "values": {"surface_energy_J_per_m2": null, "ionisation_energy_eV": null, "electron_affinity_eV": null}, "structure": {"cell": {"a": 5.152, "b": 9.213, "c": 9.528, "beta": 91.56}, "sites": [["Ag", "4a", 0, 0, 0], ["Zn", "4e", 0, 0.3167, 0.25], ["Ni", "4e", 0, 0.6482, 0.25], ["F", "8f", 0.1596, 0.4864, 0.363], ["F", "8f", 0.1832, 0.1534, 0.3682], ["F", "8f", 0.1872, 0.2013, 0.8585]], "relaxed_in": "r²SCAN+U (U = 2.4 eV on Ni)", "starting_structure": "a calculated one from the Alexandria database", "slab": {"atoms": 180, "thickness_A": 17.7, "surface_cell": {"a": 9.21, "b": 13.84, "gamma": 90.0}}}, "ground_state": {"method": "r²SCAN+U", "program": "dft", "energy_above_hull_meV_per_atom": 32, "magnetic_order": "ferrimagnetic", "kind_of_order_is_decided_in_this_method": false}, "notes_on_the_results": {"notes": ["The slab, or the cell that it's set against, may not have kept the crystal's state of spins and orbitals, since the slab has under a quarter of that cell's gap. So its figures are unreliable, and none is given as a value.", "The remaining notes are on the crystal's structure and ground state.", "The crystal's relaxation began in space group P-31c with 18 atoms in the primitive cell, and didn't keep that symmetry.", "The magnetic order is undecided, since the lowest states are too close to rank with confidence.", "The gap depends on the order: in r²SCAN+U and on the same k-points, another state, with opposed spins and no net moment, has a gap that is 0.15 eV wider.", "The crystal has moments on Ag, which has no U, and in our tests on such compounds the gap in r²SCAN+U was typically a third of HSE06's."], "on_the_method": {"known_error": "None applies, since it gives no value."}}, "run_times": {"this_property": ["The learned potential PET-OMat, first guess at the structure, which DFT may not use (36 atoms): 9 s on 4 vCPUs (AMD EPYC).", "The learned potential PET-OMat, screening and relaxations of candidate slabs, 5 runs: from 12 s (at most 96 atoms) to 8.5 min (at most 197 atoms, 11 faces) on 16 vCPUs, summing to 14 min.", "r²SCAN+U relaxation in a fixed cell, 9 runs (spin-polarised, cell with vacuum): from 1.9 min (72 atoms, 15 k-points, 4 steps) to 8.7 min (180 atoms, 12 k-points, 7 steps) on 16 vCPUs, summing to 44 min.", "r²SCAN+U single point, 16 runs (spin-polarised): from 44 s (36 atoms, 108 k-points) to 22 min (180 atoms, 24 k-points, cell with vacuum) on 16 vCPUs, summing to 74 min.", "r²SCAN+U single point with band energies, 4 runs (spin-polarised): from 8 s (18 atoms, 108 k-points, bands at 1 k-point) to 13 min (108 atoms, 18 k-points, bands at 22 k-points, cell with vacuum) on 16 vCPUs, summing to 31 min.", "r²SCAN+U single point with band energies (18 atoms, 32 k-points, bands at 1 k-point, spin-polarised): 27 s on 4 vCPUs (Intel Xeon).", "HSE06 single point with band energies (18 atoms, 32 k-points, bands at 3 k-points, spin-polarised): 60 s on 16 vCPUs (AMD EPYC).", "HSE06 single point, 3 runs (spin-polarised, cell with vacuum): from 12 min to 18 min (both of those: 72 atoms, 8 k-points) on 16 vCPUs, summing to 48 min.", "HSE06 single point (108 atoms, 6 k-points, spin-polarised, cell with vacuum): 25 min on 32 vCPUs (Intel Xeon).", "Together these used 70 vCPU-hours.", "These runs were for 4 cuts of its faces together."]}}